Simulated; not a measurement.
{"step": "CHNH2* → NH2* + CH*", "face": "D0₂₃-ZrAl₃(110)", "about": "Part of a network of reactions for the thermal atomic layer deposition of ZrAl3 on itself. The slab was cut from the crystal at rev-vdW-DF2's lattice (a = 4.007, c = 17.296 Å), and is 8.6 Å thick, with its lowest 57% of atoms held and Al outermost. In rev-vdW-DF2 it had the lowest surface energy of 26 endings of 5 low-index faces that aren't polar, each in its smallest cell, at chemical potentials midway between those of the film's equilibria with its two neighbouring solids. In rev-vdW-DF2's tests of this slab with Cl, CO and an adatom, a finer k-mesh than the energies' moved an energy of adsorption by up to 0.03 eV (1.9%), a wider cell (where the site was the same) by 0.01 eV (0.7%), and more held layers by 0.05 eV (3.6%), where the percentages are of those energies' mean size. The film is taken to be this form of the crystal, though it may grow in another, or be amorphous.", "method": "Plane-wave PAW DFT in our DFT code. rev-vdW-DF2 made the structures and vibrations, from starts that learned potentials proposed, and r²SCAN+rVV10, optB88-vdW and RPBE are single points on those structures. optB88-vdW is close kin to rev-vdW-DF2, so their agreement shows little, and RPBE has no dispersion, so it binds large fragments too weakly. A star marks what is adsorbed. Each fragment is alone in its cell on a clean face, where a film that grows is crowded and rough. Energies are electronic, with no zero-point energy unless they say so. The slab is Al66Zr18, with its lowest 48 atoms held, in a cell of 1.47 nm² by 25 Å, with a dipole correction. Its k-mesh is 2×2 shifted for structures and 3×3 shifted for energies, which are extrapolated from a Gaussian smearing of 0.2 eV. Each energy had a search for lower electronic states. rev-vdW-DF2's also tested for a magnet, and the other methods have spin only where it found one. Wavenumbers are with the slab held still, so by the reduced mass the stretch of a bond to one of its atoms is too low, by up to about half where that atom is much the lighter. Reactants and products are each at their lowest found, and apart, from runs that aren't among those timed here. Atoms count as bonded within 1.22 times the sum of their covalent radii plus 0.1 Å, and hollows of different stacking aren't told apart.", "search": "The learned potential PET-MAD began 18 scans and 40 guesses with the bonds half made, and refined the lowest, which it also tried at 24 other places. Another learned potential climbed from 32 copies of the lowest tops. DFT tried 4 of the lowest paths, and a lower one may exist. Moves between sites and conformers are taken to be faster than the step. One calculator jumped between all these structures, which is the likely cause of any warning on its trajectory's energy.", "known_errors": ["Against 15 barriers of small molecules on Ru, Rh, Ir and NiAl, derived from measurements (three are those of functionals that match molecular beams, one of them RPBE), the mean absolute error was 0.41 eV (46% of the mean size) in rev-vdW-DF2, 0.50 (55%) in r²SCAN+rVV10, 0.35 (39%) in optB88-vdW and 0.16 (18%) in RPBE. On average rev-vdW-DF2 put the 7 from the gas 0.56 eV (77%) too low, the 5 splittings on the surface 0.29 eV (31%) too low and the 3 recombinations 0.28 eV (22%) too high. In rev-vdW-DF2, 29 differences between them of over 0.2 eV (0.87 on average) were 58% off, and 86% had the right sign. So rev-vdW-DF2 missed our pass mark (0.2 eV and 25%, with differences under 50% off and 85% right in sign). RPBE met it. Trends between faces are barely tested. No measured case had a halogen, a precursor or a large ligand, or was on Mo or a silicide.", "A random 162 steps were searched again on PET-MAD alone, about three times as hard and from another seed. In rev-vdW-DF2 its top was over 0.1 eV lower (about 14% of a typical barrier) in 24, and that much higher in 11. Only 10 of the lower ones were converged saddles that lead to the products, and those were at most 0.5 eV lower.", "As a test of the program alone, VASP made r²SCAN+rVV10 single points on the same structures for 1099 steps of smaller fragments without spin. Its barriers differed from our DFT code's by a mean 0.004 eV (0.6% of their mean size), and by at most 0.03."], "outcome": "The top is a saddle that was converged on DFT's forces, with a negative curvature along its mode. DFT relaxations from its two sides gave the structures before and after it. Those could stop at 0.05 eV/Å, so either may be a shelf and no true minimum.", "top_above_the_reactants_eV": {"rev-vdW-DF2": 0.73, "r²SCAN+rVV10": 0.78, "optB88-vdW": 0.67, "RPBE": 0.71, "range": "0.11 eV, 15% of their mean size (0.11 eV without RPBE)"}, "reaction_energy_eV": {"rev-vdW-DF2": -1.69, "r²SCAN+rVV10": -1.93, "optB88-vdW": -1.76, "RPBE": -1.66, "range": "0.27 eV, 15% of their mean size (0.24 eV without RPBE)", "signs": "agree"}, "rates": {"about": "By transition-state theory, at kT/h over the highest in free energy of the top and the two sides, with no tunnelling, diffusion or count of equivalent paths. Where two fragments meet, a constant is per site, and is to be multiplied by both coverages. The adsorbate's atoms vibrate harmonically on a rigid slab, with imaginary modes and those under 50 cm⁻¹ raised to that, which understates the entropy of what is loosely bound.", "°C": [200, 300, 400], "forward": {"rev-vdW-DF2_zero_point_change_to_the_top_eV": -0.11, "rev-vdW-DF2_prefactor_over_the_top_at_300_°C_per_s": "1.8e+13", "log10_rate_constant_per_s": {"rev-vdW-DF2": [6.6, 7.8, 8.7], "r²SCAN+rVV10": [6.0, 7.4, 8.3], "optB88-vdW": [7.2, 8.3, 9.2], "RPBE": [6.8, 8.0, 8.9], "range": [1.2, 0.9, 0.9], "range_without_RPBE": [1.2, 0.9, 0.9]}}, "backward": {"rev-vdW-DF2_zero_point_change_to_the_top_eV": -0.04, "rev-vdW-DF2_prefactor_over_the_top_at_300_°C_per_s": "9.5e+12", "log10_rate_constant_per_s": {"rev-vdW-DF2": [-12.4, -8.0, -4.8], "r²SCAN+rVV10": [-15.6, -10.5, -7.0], "optB88-vdW": [-12.6, -8.1, -4.9], "RPBE": [-11.9, -7.5, -4.4], "range": [3.7, 3.0, 2.6], "range_without_RPBE": [3.2, 2.5, 2.2]}}}, "in_rev-vdW-DF2": {"apart": {"CHNH2*": "C to 2 Al and 1 Zr; N to 1 Al", "CH*": "C to 2 Al and 2 Zr", "NH2*": "N to 2 Al"}, "along_the_path": {"before": {"eV_against_the_top_on_the_structures_mesh": -0.72, "parting_C1–N3_Å": 1.51, "bonded": "C to 2 Al and 1 Zr; N to 1 Al"}, "top": {"eV_against_the_top_on_the_structures_mesh": 0.0, "parting_C1–N3_Å": 2.2, "bonded": "C to 2 Al and 1 Zr; N to 1 Al"}, "after": {"eV_against_the_top_on_the_structures_mesh": -2.27, "parting_C1–N3_Å": 3.32, "bonded": "C to 2 Al and 2 Zr; N to 2 Al"}}, "at_the_top": {"bonds_to_the_slab_Å": {"C1–Al(s)": [1.95, 2.27], "C1–Zr(s)": [2.33], "N3–Al(s)": [1.86]}, "own_bonds_Å": {"C1–H2": 1.09, "N3–H4": 1.02, "N3–H5": 1.02}, "bader_charge_e": -1.84, "bader_charges_e": {"C1": -1.32, "H2": 0.04, "N3": -1.28, "H4": 0.36, "H5": 0.36}, "work_function_eV": {"clean": 4.21, "with_it": 3.92}, "d_band_centre_of_the_bonded_atoms_when_clean_eV": 1.24, "largest_move_of_a_slab_atom_Å": 0.25, "wavenumbers_cm-1": "317i 108 182 359 456 489 536 568 610 629 881 1496 3056 3407 3513", "structure_Å": "C1 0.00 0.00 0.75; H2 -0.37 0.57 1.61; N3 -0.44 -1.80 1.94; H4 -1.31 -1.54 2.40; H5 0.32 -1.85 2.61; Zr(s) -0.85 0.30 -1.40; Al(s) 1.83 -0.14 0.10; Al(s) -0.31 -2.15 0.12"}}, "run_times": ["a search for a fragment's poses with the learned potential PET-MAD (89 atoms): 399 s on 16 vCPUs (Intel Xeon).", "a search for a step's saddles with the learned potential PET-MAD (89 atoms): 653 s on 16 vCPUs (Intel Xeon).", "rev-vdW-DF2 search for a saddle and its ends in our DFT code, with the learned potential PET-MAD choosing the steps, 2 runs (89 atoms): 573 to 611 s each on 16 vCPUs (AMD EPYC, Intel Xeon).", "rev-vdW-DF2 relaxation of a slab in our DFT code (84 atoms): 34 s on 16 vCPUs (Intel Xeon).", "rev-vdW-DF2 single point on a slab in our DFT code, with a search for lower electronic states, 3 runs (84 to 89 atoms): 63 to 418 s each on 16 vCPUs (AMD EPYC, Intel Xeon).", "r²SCAN+rVV10 single point on a slab in our DFT code, with a search for lower electronic states, 2 runs (84 to 89 atoms): 99 to 148 s each on 16 vCPUs (AMD EPYC, Intel Xeon).", "optB88-vdW single point on a slab in our DFT code, with a search for lower electronic states, 2 runs (84 to 89 atoms): 56 to 76 s each on 16 vCPUs (AMD EPYC).", "RPBE single point on a slab in our DFT code, with a search for lower electronic states, 2 runs (84 to 89 atoms): 31 to 70 s each on 16 vCPUs (AMD EPYC, Intel Xeon).", "searches for saddles and their ends with a learned potential, and not DFT (89 atoms): 21 s on one shared H100.", "rev-vdW-DF2 force constants of an adsorbate by finite differences in our DFT code (89 atoms): 514 s on 16 vCPUs (Intel Xeon)."]}